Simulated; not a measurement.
{"formula": "La3Cu3Sb4", "space_group": "I-43d", "property": "point defect", "of": {"defect": "Zr on La's site"}, "method": {"name": "DD-RSH-CAM supercell at one k-point, with the atoms held where r²SCAN left them after a search in PBEsol, and corrected for its size", "program": "VASP 6.6.1, with our DFT code for the band gap and the permittivities, and pydefect 0.10.1 for the correction", "known_error": "Seventeen donors' levels were 0.19 eV from measured ones on average, but the six deeper than 0.1 eV were 0.4 off and the worst 1.7."}, "notes": ["Those differ slightly, which adds to the error of any difference between the runs, and can by itself fail a check.", "Charges from +1 to −1 were calculated, in a supercell of 60 atoms whose images lie 9.9 Å apart. There, at one mean-value k-point, away from Γ, VASP relaxed twelve defect structures with PBEsol, and then, with r²SCAN, the best at each charge that the defect held. A relaxation stops, often at its first step in the second functional, once it is predicted to gain under 4 meV more in the first or 8 meV in the second, and that gain is counted. One that runs out of steps may have up to 50 meV left. The size correction (after Kumagai and Oba) uses a static permittivity of 25, from our DFT code's perturbation theory with r²SCAN. That functional gives this crystal a direct gap of only 0.43 eV, so the permittivity is a rough one, from a coarse k-mesh that avoids the points of high symmetry.", "Only the nearest neighbours are listed, so longer bonds may be left out.", "A shallow level's depth isn't the hybrid's own, since the model takes its mass and permittivity from the study in r²SCAN."], "caution": "The crystal's structure or ground state is in some doubt; see the notes after the results.", "values": {"host_band_gap_eV": 0.32, "stable_charges": [1, 0], "transition_levels": [{"charges": "+1/0", "above_valence_band_eV": 0.32, "below_conduction_band_eV": 0.0, "kind": "shallow donor"}]}, "structure": {"cell": {"a": 9.888}, "sites": [["La", "12a", 0.375, 0, 0.25], ["Cu", "12b", 0.875, 0, 0.25], ["Sb", "16c", 0.0779, 0.0779, 0.0779]], "relaxed_in": "r²SCAN", "starting_structure": "a calculated one from the Materials Project"}, "ground_state": {"method": "r²SCAN", "program": "our DFT code", "energy_above_hull_meV_per_atom": 0, "magnetic_order": "none"}, "notes_on_the_results": {"notes": ["VASP then ran DD-RSH-CAM on two of the defect's structures and on the perfect cell, with the atoms held. Those are the states that were stable in r²SCAN or might become so, with any other spin that lay lowest in PBEsol but that neither of the two could hold, and the hybrid hasn't tested any other charge. The valence-band top is the perfect cell's highest level, moved by r²SCAN's step from its k-point to the true top, and the gap of 0.3 eV is DD-RSH-CAM's by our DFT code. These values leave out spin–orbit coupling, which narrows the ground state's gap by 0.10 eV. DD-RSH-CAM's share of exact exchange falls from 100% at short range to 5% at long range, which is the inverse of the crystal's electronic permittivity, and is half way between at 0.4 Å. In our tests DD-RSH-CAM gives Cu₂O its measured gap, but makes those of CuCl, CuBr and CuI 0.5 to 0.8 eV too wide.", "As the Fermi level rises through the gap, the defect's charge goes from +1 to 0. (+1/0) is shallow: no deeper state of its electron was found, and a hydrogen-like model with a calculated band mass of 0.29 free-electron masses binds it by under 0.01 eV. No negative state was found to be stable in the gap.", "Counting from the valence-band top, the study from r²SCAN's energies, in HSE06's gap of 0.5 eV, has (+1/0) shallow, under 0.01 eV from the conduction-band bottom by a hydrogen-like model.", "At a charge of +1, it has 4 Cu at 2.86 to 2.92 Å and 8 Sb at 3.28 to 3.46 Å, where La had 4 Cu at 3.03 Å and 8 Sb at 3.36 to 3.48 Å.", "Where Zr has a partly filled d or f shell, its levels are less sure, since its structures and spins come from semilocal functionals, and a hybrid too can misplace such a shell. Much of the conduction-band bottom lies on La, whose 4f levels r²SCAN misplaces, so the defect's levels are less sure than usual. At a charge of −1 the extra electrons spread widely from each of the search's usual starting structures that settled in PBEsol, whose conduction band lies too low. So four distorted starting structures were relaxed again at a k-point where that band lies 0.36 eV higher. None gave a settled structure with those electrons localised in the gap. A DX centre isn't ruled out.", "The remaining notes are on the crystal's structure and ground state.", "The ground state's band edges weren't searched for again with spin–orbit coupling, so its gap with that may be too wide.", "In r²SCAN, a gap as narrow as this crystal's is often half the real one, or less."]}, "run_times": {"this_property": ["Our DFT code, r²SCAN DFPT permittivity and Born charges with their ground state (20 atoms, 5×5×5 k-mesh, further k-points of its own for the field's response): 5.9 min on 4 vCPUs (Intel Xeon 6975P-C).", "Our DFT code, RPA@r²SCAN dielectric matrix at one q-point with its ground state (20 atoms, 1 k-point, 2,017 empty bands, 150 eV screening cutoff): 98 s on 16 vCPUs (Intel Xeon).", "Our DFT code, DD-RSH-CAM single point (20 atoms, 32 k-points): 2.9 min on 16 vCPUs (Intel Xeon).", "Our DFT code, DD-RSH-CAM's screened stand-in single point with band energies (20 atoms, 32 k-points, bands at 1 k-point): 4.1 min on 16 vCPUs (AMD EPYC).", "Our DFT code, r²SCAN single point (20 atoms, 3×3×3 k-mesh): 12 s on 4 vCPUs (Intel Xeon 6975P-C).", "Our DFT code, HSE06 single point with band energies (20 atoms, 32 k-points, bands at 1 k-point): 5.2 min on 16 vCPUs (Intel Xeon).", "Our DFT code, r²SCAN single point with band energies (20 atoms, 4×4×4 k-mesh, bands at 4 k-points): 39 s on 4 vCPUs (Intel Xeon).", "Our DFT code, r²SCAN DFPT permittivity and Born charges with their ground state (20 atoms, 3×3×3 k-mesh): 15 min on 16 vCPUs (Intel Xeon).", "Our DFT code, r²SCAN DFPT Γ-point phonons with their ground state (20 atoms, 3×3×3 k-mesh): 24 min on 16 vCPUs (AMD EPYC).", "pydefect, finite-size charge corrections, 13 runs: 2 to 3 s each on 4 vCPUs (AMD EPYC), summing to 33 s.", "Its runs, timed or not, include those on the perfect crystal, and the semilocal search for the defect's structures."]}}